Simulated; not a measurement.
{"material": "Hg₀.₀₆₂₅Cd₀.₉₃₇₅S/InP on InP(110)", "family": "junctions between semiconductors of different families", "design": {"substrate": "InP", "face": "110", "first": "Hg0.0625Cd0.9375S", "second": "InP"}, "junction": "Hg₀.₀₆₂₅Cd₀.₉₃₇₅S/InP on InP(110)", "substrate": "InP", "face": "110", "method": "VASP. Each layer is strained to the substrate's lattice and relaxed in r²SCAN+rVV10. Its band edges are HSE06's, plus the shift that spin–orbit coupling gives the valence edge in r²SCAN. A superlattice of the two, relaxed in r²SCAN, lines them up. An alloy's conduction edge is the centre of its lowest unfolded valley. Its valence edge comes from the centre of its cell's three top levels, split again by the standard three-band formula, with its parents' calculated splitting under this strain and the cell's own strength of spin–orbit coupling.", "check_against_measurements": {"summary": "Against 14 measured junctions between families, the barrier for holes missed by 0.38 eV on average and by up to 0.75. Ten have germanium or its tin alloy as one side, six of them from one laboratory, and all ten steps came out too large in size. Only two join a III–V to a II–VI, and both came out about 0.2 eV too small. The other two, with silicon and copper chloride, came out 0.6 eV too small, and silicon-rich layers were left out of these rules after that was seen. Ten were measured on (001), where the offset depends on the interface's make-up, and all were calculated on (110). Barriers for electrons missed by 0.34 on average, their changes were no better than predicting none, and the gaps weren't scored.", "properties": {"barrier for holes": {"bar": "missed, with values 0.38 eV off on average against a bar of 0.34, though its error in a change is 0.17 where predicting no change has 0.49", "least_change_taken_as_resolved": "0.65 eV"}}, "failed": {"barrier for electrons": "an error in a change of 0.34 eV, against a bar of 0.17 and 0.33 for predicting no change"}}, "limits": "The atoms are at rest and the interfaces abrupt. Each layer is taken as coherent and uniform, whether or not it could be grown so. This method's gaps are mostly too small, by up to about 0.3 eV in cubic III–V compounds, 0.5 in cubic II–VI ones and 0.9 in ZnO, so it can close a narrow gap that is really open. Real interfaces between families mix and dope each other, which is left out. Against the centre of the top levels in cells of 256 atoms, in r²SCAN without spin–orbit coupling, an alloy's valence edge was mostly within 0.04 eV, but up to 0.12 too low in alloys of very unlike anions, whose highest, partly localised level lay up to 0.18 above it. The small cell also mixes the valleys, so the conduction edge can lie 0.3 eV above the cell's lowest level, and is then uncertain by about 0.1.", "definition": "A barrier is the step in energy that a carrier meets in passing from the first layer into the second, as the mean of the superlattice's two interfaces. For electrons it is the second layer's conduction edge less the first's, and for holes the first layer's valence edge less the second's.", "barriers_eV": {"HSE06": {"electrons": 0.249, "holes": -0.799}, "HSE06 with spin–orbit coupling": {"electrons": 0.249, "holes": -0.822}}, "alignment_as_calculated": "of type II, with electrons in the first layer and holes in the second, whose edges lie 1.13 eV apart, though its smaller barrier is near enough to zero for the method's error to change the type", "first_layer": {"material": "Hg0.0625Cd0.9375S", "cell": "one special quasirandom structure of 32 atoms", "unstrained_a_by_Vegards_law_A": 5.866, "mean_strain_in_plane_percent": 0.32, "strain_along_growth_axis_percent": -0.38, "mean_tensile_stress_in_plane_GPa": 0.3, "mean_bond_lengths_A": {"Cd–S": 2.541, "Hg–S": 2.563}, "band_gap_eV": {"HSE06": 1.961, "HSE06 with spin–orbit coupling": 1.957}, "HSE06_valleys_above_conduction_edge_eV": {"Γ": [0.0], "L": [1.93, 1.93, 1.98, 1.98], "X": [2.46, 2.46, 2.47], "Δ": [2.56, 2.56, 2.56]}, "splitting_of_top_two_valence_bands_from_its_parents_under_this_strain_eV": 0.02, "small_cells_own_highest_level_above_the_valence_edge_eV": 0.001, "structure_before_relaxing": {"cell_A": [[8.323, 0.0, 0.0], [0.0, 11.77, 0.0], [0.0, 0.0, 8.28]], "symbols": ["Hg", "S", "Cd", "S", "Cd", "S", "Cd", "S", "Cd", "S", "Cd", "S", "Cd", "S", "Cd", "S", "Cd", "S", "Cd", "S", "Cd", "S", "Cd", "S", "Cd", "S", "Cd", "S", "Cd", "S", "Cd", "S"], "positions_A": [[0.0, 0.0, 1.035], [0.0, 1.471, 3.105], [2.081, 2.942, 3.105], [2.081, 4.414, 1.035], [0.0, 0.0, 5.175], [0.0, 1.471, 7.245], [2.081, 2.942, 7.245], [2.081, 4.414, 5.175], [0.0, 5.885, 1.035], [0.0, 7.356, 3.105], [2.081, 8.828, 3.105], [2.081, 10.299, 1.035], [0.0, 5.885, 5.175], [0.0, 7.356, 7.245], [2.081, 8.828, 7.245], [2.081, 10.299, 5.175], [4.161, 0.0, 1.035], [4.161, 1.471, 3.105], [6.242, 2.942, 3.105], [6.242, 4.414, 1.035], [4.161, 0.0, 5.175], [4.161, 1.471, 7.245], [6.242, 2.942, 7.245], [6.242, 4.414, 5.175], [4.161, 5.885, 1.035], [4.161, 7.356, 3.105], [6.242, 8.828, 3.105], [6.242, 10.299, 1.035], [4.161, 5.885, 5.175], [4.161, 7.356, 7.245], [6.242, 8.828, 7.245], [6.242, 10.299, 5.175]]}, "structure_after_relaxing": {"cell_A": [[8.323, 0.0, 0.0], [0.0, 11.77, 0.0], [0.0, 0.0, 8.264]], "symbols": ["Hg", "S", "Cd", "S", "Cd", "S", "Cd", "S", "Cd", "S", "Cd", "S", "Cd", "S", "Cd", "S", "Cd", "S", "Cd", "S", "Cd", "S", "Cd", "S", "Cd", "S", "Cd", "S", "Cd", "S", "Cd", "S"], "positions_A": [[-0.0, -0.005, 1.033], [-0.0, 1.489, 3.116], [2.085, 2.941, 3.099], [2.081, 4.42, 1.033], [-0.0, -0.013, 5.165], [-0.0, 1.489, 7.214], [2.085, 2.941, 7.232], [2.081, 4.421, 5.165], [0.0, 5.88, 1.033], [0.0, 7.36, 3.099], [2.08, 8.819, 3.103], [2.097, 10.29, 1.033], [0.0, 5.879, 5.165], [0.0, 7.36, 7.231], [2.08, 8.819, 7.227], [2.082, 10.302, 5.165], [4.161, 0.003, 1.033], [4.161, 1.477, 3.1], [6.238, 2.941, 3.099], [6.242, 4.42, 1.033], [4.161, -0.005, 5.165], [4.161, 1.477, 7.23], [6.238, 2.941, 7.232], [6.241, 4.421, 5.165], [4.161, 5.882, 1.033], [4.161, 7.359, 3.1], [6.243, 8.819, 3.103], [6.226, 10.29, 1.033], [4.161, 5.881, 5.165], [4.161, 7.359, 7.231], [6.243, 8.819, 7.227], [6.241, 10.302, 5.165]]}}, "second_layer": {"material": "InP", "cell": "four atoms", "unstrained_a_by_Vegards_law_A": 5.885, "mean_strain_in_plane_percent": 0.0, "strain_along_growth_axis_percent": -0.0, "mean_tensile_stress_in_plane_GPa": -0.0, "mean_bond_lengths_A": {"In–P": 2.548}, "band_gap_eV": {"HSE06": 1.411, "HSE06 with spin–orbit coupling": 1.384}, "HSE06_valleys_above_conduction_edge_eV": {"Γ": [0.0], "L": [0.81, 0.81, 0.81, 0.81], "X": [0.97, 0.97, 0.97], "Δ": [1.04, 1.04, 1.04]}, "r2SCAN_splitting_of_top_two_valence_bands_eV": 0.0, "structure_before_relaxing": {"cell_A": [[4.161, 0.0, 0.0], [0.0, 5.885, 0.0], [0.0, 0.0, 4.161]], "symbols": ["In", "P", "In", "P"], "positions_A": [[0.0, 0.0, 1.04], [0.0, 1.471, 3.121], [2.081, 2.942, 3.121], [2.081, 4.414, 1.04]]}, "structure_after_relaxing": {"cell_A": [[4.161, 0.0, 0.0], [0.0, 5.885, 0.0], [0.0, 0.0, 4.161]], "symbols": ["In", "P", "In", "P"], "positions_A": [[0.0, 0.0, 1.04], [0.0, 1.471, 3.121], [2.081, 2.942, 3.121], [2.081, 4.414, 1.04]]}}, "superlattice_before_relaxing": {"cell_A": [[8.323, 0.0, 0.0], [0.0, 11.77, 0.0], [0.0, 0.0, 33.174]], "symbols": ["Hg", "S", "Cd", "S", "Cd", "S", "Cd", "S", "Cd", "S", "Cd", "S", "Cd", "S", "Cd", "S", "Cd", "S", "Cd", "S", "Cd", "S", "Cd", "S", "Cd", "S", "Cd", "S", "Cd", "S", "Cd", "S", "Hg", "S", "Cd", "S", "Cd", "S", "Cd", "S", "Cd", "S", "Cd", "S", "Cd", "S", "Cd", "S", "Cd", "S", "Cd", "S", "Cd", "S", "Cd", "S", "Cd", "S", "Cd", "S", "Cd", "S", "Cd", "S", "In", "P", "In", "P", "In", "P", "In", "P", "In", "P", "In", "P", "In", "P", "In", "P", "In", "P", "In", "P", "In", "P", "In", "P", "In", "P", "In", "P", "In", "P", "In", "P", "In", "P", "In", "P", "In", "P", "In", "P", "In", "P", "In", "P", "In", "P", "In", "P", "In", "P", "In", "P", "In", "P", "In", "P", "In", "P", "In", "P", "In", "P", "In", "P"], "positions_A": [[0.0, 11.765, 1.033], [0.0, 1.489, 3.116], [2.085, 2.941, 3.099], [2.081, 4.42, 1.033], [0.0, 11.757, 5.165], [0.0, 1.489, 7.214], [2.085, 2.941, 7.232], [2.081, 4.421, 5.165], [0.0, 5.88, 1.033], [0.0, 7.36, 3.099], [2.08, 8.819, 3.103], [2.097, 10.29, 1.033], [0.0, 5.879, 5.165], [0.0, 7.36, 7.231], [2.08, 8.819, 7.227], [2.082, 10.302, 5.165], [4.161, 0.003, 1.033], [4.161, 1.477, 3.1], [6.238, 2.941, 3.099], [6.242, 4.42, 1.033], [4.161, 11.765, 5.165], [4.161, 1.477, 7.23], [6.238, 2.941, 7.232], [6.241, 4.421, 5.165], [4.161, 5.882, 1.033], [4.161, 7.359, 3.1], [6.243, 8.819, 3.103], [6.226, 10.29, 1.033], [4.161, 5.881, 5.165], [4.161, 7.359, 7.231], [6.243, 8.819, 7.227], [6.241, 10.302, 5.165], [0.0, 11.765, 9.297], [0.0, 1.489, 11.38], [2.085, 2.941, 11.363], [2.081, 4.42, 9.297], [0.0, 11.757, 13.43], [0.0, 1.489, 15.479], [2.085, 2.941, 15.496], [2.081, 4.421, 13.43], [0.0, 5.88, 9.297], [0.0, 7.36, 11.364], [2.08, 8.819, 11.367], [2.097, 10.29, 9.297], [0.0, 5.879, 13.43], [0.0, 7.36, 15.495], [2.08, 8.819, 15.492], [2.082, 10.302, 13.43], [4.161, 0.003, 9.297], [4.161, 1.477, 11.365], [6.238, 2.941, 11.363], [6.242, 4.42, 9.297], [4.161, 11.765, 13.43], [4.161, 1.477, 15.495], [6.238, 2.941, 15.496], [6.241, 4.421, 13.43], [4.161, 5.882, 9.297], [4.161, 7.359, 11.364], [6.243, 8.819, 11.367], [6.226, 10.29, 9.297], [4.161, 5.881, 13.43], [4.161, 7.359, 15.495], [6.243, 8.819, 15.492], [6.241, 10.302, 13.43], [0.0, 0.0, 17.569], [0.0, 1.471, 19.65], [2.081, 2.942, 19.65], [2.081, 4.414, 17.569], [0.0, 0.0, 21.73], [0.0, 1.471, 23.811], [2.081, 2.942, 23.811], [2.081, 4.414, 21.73], [0.0, 0.0, 25.892], [0.0, 1.471, 27.972], [2.081, 2.942, 27.972], [2.081, 4.414, 25.892], [0.0, 0.0, 30.053], [0.0, 1.471, 32.134], [2.081, 2.942, 32.134], [2.081, 4.414, 30.053], [0.0, 5.885, 17.569], [0.0, 7.356, 19.65], [2.081, 8.828, 19.65], [2.081, 10.299, 17.569], [0.0, 5.885, 21.73], [0.0, 7.356, 23.811], [2.081, 8.828, 23.811], [2.081, 10.299, 21.73], [0.0, 5.885, 25.892], [0.0, 7.356, 27.972], [2.081, 8.828, 27.972], [2.081, 10.299, 25.892], [0.0, 5.885, 30.053], [0.0, 7.356, 32.134], [2.081, 8.828, 32.134], [2.081, 10.299, 30.053], [4.161, 0.0, 17.569], [4.161, 1.471, 19.65], [6.242, 2.942, 19.65], [6.242, 4.414, 17.569], [4.161, 0.0, 21.73], [4.161, 1.471, 23.811], [6.242, 2.942, 23.811], [6.242, 4.414, 21.73], [4.161, 0.0, 25.892], [4.161, 1.471, 27.972], [6.242, 2.942, 27.972], [6.242, 4.414, 25.892], [4.161, 0.0, 30.053], [4.161, 1.471, 32.134], [6.242, 2.942, 32.134], [6.242, 4.414, 30.053], [4.161, 5.885, 17.569], [4.161, 7.356, 19.65], [6.242, 8.828, 19.65], [6.242, 10.299, 17.569], [4.161, 5.885, 21.73], [4.161, 7.356, 23.811], [6.242, 8.828, 23.811], [6.242, 10.299, 21.73], [4.161, 5.885, 25.892], [4.161, 7.356, 27.972], [6.242, 8.828, 27.972], [6.242, 10.299, 25.892], [4.161, 5.885, 30.053], [4.161, 7.356, 32.134], [6.242, 8.828, 32.134], [6.242, 10.299, 30.053]]}, "superlattice_after_relaxing": {"cell_A": [[8.323, 0.0, 0.0], [0.0, 11.77, 0.0], [0.0, 0.0, 33.174]], "symbols": ["Hg", "S", "Cd", "S", "Cd", "S", "Cd", "S", "Cd", "S", "Cd", "S", "Cd", "S", "Cd", "S", "Cd", "S", "Cd", "S", "Cd", "S", "Cd", "S", "Cd", "S", "Cd", "S", "Cd", "S", "Cd", "S", "Hg", "S", "Cd", "S", "Cd", "S", "Cd", "S", "Cd", "S", "Cd", "S", "Cd", "S", "Cd", "S", "Cd", "S", "Cd", "S", "Cd", "S", "Cd", "S", "Cd", "S", "Cd", "S", "Cd", "S", "Cd", "S", "In", "P", "In", "P", "In", "P", "In", "P", "In", "P", "In", "P", "In", "P", "In", "P", "In", "P", "In", "P", "In", "P", "In", "P", "In", "P", "In", "P", "In", "P", "In", "P", "In", "P", "In", "P", "In", "P", "In", "P", "In", "P", "In", "P", "In", "P", "In", "P", "In", "P", "In", "P", "In", "P", "In", "P", "In", "P", "In", "P", "In", "P", "In", "P"], "positions_A": [[-0.0, 11.859, 0.827], [-0.0, 1.356, 3.11], [2.076, 2.81, 3.098], [2.082, 4.342, 1.035], [-0.0, 11.643, 5.164], [-0.0, 1.374, 7.218], [2.083, 2.831, 7.225], [2.082, 4.306, 5.154], [-0.0, 5.869, 0.962], [-0.0, 7.241, 3.113], [2.075, 8.706, 3.09], [2.073, 10.229, 1.036], [-0.0, 5.764, 5.178], [-0.0, 7.247, 7.241], [2.08, 8.709, 7.222], [2.082, 10.187, 5.156], [4.161, -0.033, 0.975], [4.161, 1.36, 3.113], [6.246, 2.81, 3.098], [6.241, 4.342, 1.035], [4.161, 11.651, 5.177], [4.161, 1.365, 7.24], [6.239, 2.831, 7.225], [6.24, 4.306, 5.154], [4.161, 5.875, 0.968], [4.161, 7.251, 3.113], [6.248, 8.706, 3.09], [6.249, 10.229, 1.036], [4.161, 5.769, 5.174], [4.161, 7.246, 7.241], [6.243, 8.709, 7.222], [6.24, 10.187, 5.156], [-0.0, 11.658, 9.307], [0.0, 1.377, 11.398], [2.084, 2.83, 11.358], [2.081, 4.308, 9.294], [0.0, 11.644, 13.446], [-0.0, 1.403, 15.505], [2.08, 2.928, 15.571], [2.081, 4.307, 13.424], [0.0, 5.771, 9.31], [0.0, 7.247, 11.382], [2.08, 8.707, 11.363], [2.097, 10.179, 9.296], [-0.0, 5.762, 13.445], [-0.0, 7.289, 15.504], [2.081, 8.814, 15.572], [2.081, 10.19, 13.423], [4.161, -0.106, 9.309], [4.161, 1.365, 11.382], [6.238, 2.83, 11.358], [6.242, 4.308, 9.294], [4.161, 11.648, 13.443], [4.161, 1.403, 15.503], [6.242, 2.928, 15.571], [6.242, 4.307, 13.424], [4.161, 5.772, 9.31], [4.161, 7.245, 11.383], [6.243, 8.707, 11.363], [6.226, 10.179, 9.296], [4.161, 5.763, 13.447], [4.161, 7.29, 15.505], [6.242, 8.814, 15.572], [6.241, 10.19, 13.423], [-0.0, 0.026, 17.641], [-0.0, 1.585, 19.646], [2.081, 3.058, 19.654], [2.081, 4.481, 17.559], [-0.0, 0.107, 21.725], [-0.0, 1.58, 23.802], [2.081, 3.049, 23.815], [2.081, 4.521, 21.739], [0.0, 0.106, 25.876], [0.0, 1.58, 27.951], [2.082, 3.049, 27.972], [2.081, 4.522, 25.894], [-0.0, 0.092, 30.015], [-0.0, 1.589, 32.066], [2.111, 2.988, 32.066], [2.084, 4.531, 30.05], [-0.0, 5.91, 17.64], [-0.0, 7.469, 19.647], [2.081, 8.942, 19.655], [2.081, 10.366, 17.56], [-0.0, 5.992, 21.727], [-0.0, 7.464, 23.807], [2.081, 8.934, 23.816], [2.081, 10.406, 21.74], [-0.0, 5.992, 25.885], [0.0, 7.463, 27.963], [2.081, 8.934, 27.975], [2.08, 10.406, 25.895], [-0.0, 6.003, 30.05], [-0.0, 7.421, 32.147], [2.08, 8.853, 32.081], [2.085, 10.404, 30.062], [4.161, 0.025, 17.64], [4.161, 1.584, 19.647], [6.242, 3.058, 19.654], [6.242, 4.481, 17.559], [4.161, 0.107, 21.727], [4.161, 1.579, 23.807], [6.242, 3.049, 23.815], [6.242, 4.521, 21.739], [4.161, 0.105, 25.884], [4.161, 1.576, 27.963], [6.24, 3.049, 27.972], [6.242, 4.522, 25.894], [4.161, 0.114, 30.048], [4.161, 1.523, 32.155], [6.212, 2.988, 32.066], [6.239, 4.531, 30.05], [4.161, 5.91, 17.64], [4.161, 7.469, 19.646], [6.242, 8.942, 19.655], [6.242, 10.366, 17.56], [4.161, 5.992, 21.727], [4.161, 7.464, 23.806], [6.242, 8.934, 23.816], [6.242, 10.406, 21.74], [4.161, 5.991, 25.883], [4.161, 7.465, 27.958], [6.242, 8.934, 27.975], [6.242, 10.406, 25.895], [4.161, 6.009, 30.044], [4.161, 7.42, 32.146], [6.242, 8.853, 32.081], [6.238, 10.404, 30.062]]}, "run_times": ["r²SCAN+rVV10 relaxation of a strained layer in VASP, 2 runs (4 to 32 atoms): 53 to 1,573 s each on 16 vCPUs (AMD EPYC, Intel Xeon).", "r²SCAN and HSE06 levels of a strained layer in VASP, 2 runs (4 to 32 atoms): 90 to 2,013 s each on 16 vCPUs (AMD EPYC, Intel Xeon).", "r²SCAN levels of a strained layer, without and with spin–orbit coupling, in VASP, 2 runs (4 to 32 atoms): 52 to 784 s each on 16 vCPUs (Intel Xeon).", "r²SCAN relaxation of the superlattice in VASP (128 atoms): 3,182 s on 60 vCPUs (Intel Xeon)."]}